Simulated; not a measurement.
{"formula": "KTlGeSeS2", "space_group": "P-1", "property": "refractive index and optical absorption", "method": {"name": "r²SCAN+rVV10 by independent particles, moved to HSE06's gap, without excitons, local fields, phonons or spin–orbit coupling", "program": "dft", "known_error": "In our tests on 54 crystals with direct gaps over 1.2 eV, it missed the refractive index measured below the gap by 3% on average, while Abbe numbers were about a quarter too high, and absorption near the edge was often only half the measured."}, "notes": ["If p, d or f levels of Tl form a band edge, spin–orbit coupling mixes them, which can brighten a weak or forbidden transition, though not one that parity forbids, and can shrink the spread between polarisations.", "The onsets share the error of HSE06's gap. In our tests on 150 semiconductors to which it gave 1 to 4 eV, HSE06 missed the measured gap by 0.3 eV on average, and was up to about 1 eV too narrow in ionic ones.", "Coordinates of k are in the reciprocal axes of the conventional cell.", "The remaining notes are on the crystal's structure and ground state.", "The gap in r²SCAN+rVV10 is typically 20 to 30% too narrow, by our tests."], "caution": "Some of these results are doubtful; see the notes after them.", "values": {"refractive_index_at_long_wavelengths": 2.38, "electronic_permittivity": 5.65, "refractive_index_at_589_nm": 2.57, "refractive_index_at_589_nm_by_polarisation": {"at 6° from a": 2.42, "at 39° from b": 2.57, "at 34° from c": 2.72}, "birefringence_at_long_wavelengths": 0.233, "birefringence_at_589_nm": 0.296, "abbe_number": null, "onset_of_direct_absorption_at_1_per_μm_eV": 2.76, "onset_above_band_gap_eV": 0.4, "onset_of_direct_absorption_at_10_per_μm_eV": 3.08, "direct_absorption_at_589_nm_per_μm": 0, "efficiency_of_an_ideal_solar_cell_0.5_μm_thick_by_direct_absorption_percent": 6.6}, "structure": {"cell": {"a": 6.705, "b": 7.328, "c": 8.501, "alpha": 88.21, "beta": 68.77, "gamma": 61.76}, "sites": [["K", "2i", 0.1039, 0.0669, 0.1862], ["Tl", "2i", 0.2783, 0.3243, 0.6124], ["Ge", "2i", 0.4255, 0.457, 0.1854], ["Se", "2i", 0.449, 0.8853, 0.7639], ["S", "2i", 0.2089, 0.6982, 0.4119], ["S", "2i", 0.2386, 0.5281, -0.0033]], "relaxed_in": "r²SCAN+rVV10", "starting_structure": "a calculated one from the Open Quantum Materials Database"}, "ground_state": {"method": "r²SCAN+rVV10", "program": "dft", "energy_above_hull_meV_per_atom": 10, "magnetic_order": "none"}, "notes_on_the_results": {"notes": ["Every transition is moved up by 0.46 eV, which makes the least direct gap 2.69 eV, as in HSE06. The band gap in HSE06 is 2.35 eV, and without phonons nothing is absorbed between the two.", "The transition across r²SCAN+rVV10's least direct gap, at the zone-boundary point k = (0.5, 0.5, 0), is forbidden or nearly so: its Kane energy 2|p|²/m is under 0.01 eV. The first transition at that point whose mean Kane energy is 1 eV or more lies 0.57 eV higher.", "Some polarisation reaches 1 per μm at 2.72 eV, and at 2.88 eV all of them do, a spread of 0.16 eV. The first polarisation lies at 42° from c and the last at 43° from b, 78° apart.", "Up to 10 eV, the mean ε₂, smoothed by 0.1 eV, has peaks of 6.8 at 4.8 eV, 7.9 at 5.6 eV and 8.1 at 6.9 eV.", "The mean index rises by 0.2081 from 656 to 486 nm, for an Abbe number of 7.6, which doesn't count, since the crystal absorbs at or near those wavelengths.", "Sunlight (AM1.5G) offers 8.2 mA/cm² above the band gap of 2.35 eV, of which a film 500 nm thick on a mirror, with no reflection at its front, absorbs 3.5 by direct transitions. With only the radiative loss of a perfect absorber with that gap, a film's efficiency would be 6.6%. With so indirect a gap a real film also absorbs with a phonon's help, as silicon does, and could be far more efficient.", "Spin–orbit coupling, which is left out, narrows the least direct gap by 0.11 eV, and may move the onsets by as much."]}, "run_times": {"this_property": ["HSE06 single point with band energies (12 atoms, 32 k-points, bands at 2 k-points): 16 s on 16 vCPUs (AMD EPYC).", "r²SCAN+rVV10 single point with independent-particle optics (12 atoms, 60 k-points, 125 bands, k·p interpolation between the k-points): 17 s on 16 vCPUs (AMD EPYC).", "r²SCAN+rVV10 single point with independent-particle optics (12 atoms, 60 k-points, 1 k-point for the optics, 23 empty bands): 17 s on 16 vCPUs (Intel Xeon).", "Together these used 13 vCPU-minutes."]}}